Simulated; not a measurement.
{"formula": "SbF3", "space_group": "Ama2", "property": "relaxed structure and ground state", "method": {"name": "r²SCAN", "program": "VASP 6.6.1", "in_general": "The crystal is relaxed with density functional theory in VASP, a plane-wave PAW code, using r²SCAN, a meta-GGA functional, with spin. DFT starts from a learned potential's guess (PET-MAD or PET-OMat) where that lies near the starting structure, and from the starting structure too where the guess goes far. A few collinear magnetic orders are tried wherever a moment survives, and the relaxation keeps the starting symmetry unless such an order lowers it. All this is at 0 K, for perfectly ordered crystals, without zero-point energy, spin–orbit coupling, a Hubbard U or long-range dispersion forces. VASP gives the energies, forces and stresses, and our own optimiser moves the atoms and the cell, with the stress corrected for the finite cutoff."}, "structure": {"cell": {"a": 7.216, "b": 7.429, "c": 4.885}, "sites": [["Sb", "4b", 0.25, 0.2091, 0], ["F", "4b", 0.25, 0.4566, 0.142], ["F", "8c", 0.0693, 0.2933, 0.7268]], "relaxed_in": "r²SCAN", "starting_structure": "a measured one from the Crystallography Open Database", "before_relaxation": {"space_group": "Ama2", "cell": {"a": 7.26, "b": 7.46, "c": 4.95}, "sites": [["Sb", "4b", 0.25, 0.2138, 0], ["F", "4b", 0.25, 0.4474, 0.153], ["F", "8c", 0.0685, 0.294, 0.7398]]}}, "values": {"volume_Å3_per_atom": 16.37, "density_g_per_cm3": 4.53, "formation_energy_eV_per_atom": -2.483, "cohesive_energy_eV_per_atom": 3.74, "band_gap_eV": 5.05, "least_direct_gap_eV": 5.52, "magnetic_order": "none"}, "measured": ["Measured at an unlisted temperature: a = 7.260 Å, b = 7.460 Å and c = 4.950 Å (Journal of the Chemical Society A: Inorganic, Physical, Theoretical, page 2751, 1970; COD 1527327). The relaxed volume is 2.3% smaller. In the measured cell, the relaxed fractional coordinates put every atom within 0.07 Å of its measured place."], "notes_on_the_results": {"notes": ["Relaxed SbF₃: space group Ama2, 8 atoms in the primitive cell, 16.37 Å³ per atom, 4.53 g/cm³", "Neighbours: Sb has 6 F (3 at 1.97 and 3 at 2.56 Å) [SbF₃ trigonal pyramid]. F1 has 2 Sb at 1.97 and 2.56 Å (158° apart). F2 has 2 Sb at 1.97 and 2.56 Å (153° apart).", "The strongest bonds, judged by their lengths, form separate SbF₃ groups, and the shortest contact between those is Sb–F at 2.56 Å.", "Formation energy: −2.483 eV per atom, from rhombohedral Sb (space group R-3m) and F₂ molecules.", "Cohesive energy: 3.74 eV per atom, from free atoms. The elements' own are Sb 2.53, F 0.84.", "Magnetism: no moments survive from a start with parallel spins.", "Band gap (r²SCAN): 5.05 eV, indirect, from the zone-boundary point k = (0, 1, 0) to Γ. The least direct gap is 5.52 eV, at Γ. Here k is in the reciprocal axes of the conventional cell."]}, "run_times": {"this_calculation": ["VASP, r²SCAN single point (8 atoms, 48 k-points, spin-polarised, light settings): 69 s on 4 vCPUs (Intel Xeon).", "The learned potential PET-OMat, finite-difference Hessian to precondition DFT's relaxation, 2 runs (8 atoms): 9 to 10 s each on 4 vCPUs (AMD EPYC).", "VASP, r²SCAN relaxation (8 atoms, 48 k-points, 5 steps): 3.9 min on 4 vCPUs (Intel Xeon).", "VASP, r²SCAN relaxation (8 atoms, 144 k-points, 5 steps): 3.5 min on 16 vCPUs (AMD EPYC).", "VASP, r²SCAN single point with band energies (8 atoms, 96 k-points, bands at 96 k-points): 3.1 min on 4 vCPUs (Intel Xeon).", "Together these used 89 vCPU-minutes."]}}